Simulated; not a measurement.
{"formula": "SnI2O6F2", "space_group": "P2_1", "property": "Bader charges", "method": {"name": "r²SCAN+rVV10, with Bader's analysis of the density", "program": "our DFT code", "known_error": "In our tests on over 100 crystals, our DFT code's and VASP's mean charges of an element differed by 0.01 e in the median, and by about 0.3 e at most, in perchlorates, where our DFT code's match a calculation with all the electrons."}, "notes": ["Sites are numbered by element in the order of the structure's list, and are given only where an element's atoms differ by 0.05 e or more.", "A Bader charge is not an oxidation state: in a salt it's usually smaller, and in an alloy it also counts how the atoms share the space.", "Our own script averages the atoms' charges, and gives any maximum of the density on a bond between two like atoms of a non-metal or metalloid to those atoms.", "The values leave out spin–orbit coupling.", "The remaining notes are on the crystal's structure and ground state.", "The gap in r²SCAN+rVV10 is typically 20 to 30% too narrow, by our tests."], "values": {"mean_charges_e": {"Sn": 2.73, "I": 2.81, "O": -1.14, "F": -0.76}, "charges_of_unlike_sites_e": {"O1": -1.16, "O2": -1.07, "O3": -1.17, "O4": -1.18, "O5": -1.18, "O6": -1.08}, "mean_basin_volumes_Å3": {"Sn": 9.6, "I": 15.2, "O": 15.2, "F": 13.9}}, "structure": {"cell": {"a": 5.421, "b": 9.868, "c": 6.157, "beta": 104.79}, "sites": [["Sn", "2a", 0.1947, 0, 0.289], ["I", "2a", 0.1966, 0.3885, 0.358], ["I", "2a", 0.4115, 0.619, 0.0592], ["O", "2a", 0.0512, 0.8741, 0.4869], ["O", "2a", 0.1393, 0.5667, 0.2856], ["O", "2a", 0.1402, 0.607, 0.8092], ["O", "2a", 0.3463, 0.1349, 0.1058], ["O", "2a", 0.4628, 0.4025, 0.6116], ["O", "2a", 0.4769, 0.4412, 0.1241], ["F", "2a", 0.0978, 0.8634, 0.0479], ["F", "2a", 0.2931, 0.1363, 0.5338]], "relaxed_in": "r²SCAN+rVV10", "starting_structure": "a measured one from the Crystallography Open Database"}, "ground_state": {"method": "r²SCAN+rVV10", "program": "our DFT code", "energy_above_hull_meV_per_atom": 0, "magnetic_order": "none"}, "run_times": {"this_property": ["Our DFT code, r²SCAN+rVV10 single point with Bader charges (22 atoms, 126 k-points): 27 s on 16 vCPUs (AMD EPYC)."]}}